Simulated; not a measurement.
{"formula": "Li5Pd6Ge", "space_group": "Cmmm", "property": "relaxed structure and formation energy", "method": {"name": "r²SCAN", "program": "dft", "known_error": "On alloys and other crystals with few anions or none in our tests, it missed measured formation enthalpies by 0.05 eV per atom and volumes by 1.5% on average. Its competing phases and elements may have used any of our builds. Put on one zero, their energies agreed within 0.13 meV per atom in nine of ten, but about one magnetic run in fifty ended in another state."}, "notes": ["A learned potential took the relaxation's first steps, and DFT finished it. No distortion of lower symmetry was looked for, except any that an order of spins or orbitals brings, so the crystal may be unstable against one.", "The hull is built from a list of measured and predicted phases of these elements, in the same method. Most of those were relaxed by a learned potential and then loosely by DFT, which in a few left the potential's cell as it was.", "In our tests the cohesive energies of 22 transition metals missed by 0.4 eV per atom on average, and a compound carries its elements' errors in proportion.", "The states at the Fermi level are averaged over about 0.1 eV.", "A label such as Li1 counts that element's sites, in the structure's order.", "The formation energy is relative to bcc Li, fcc Pd (ferromagnetic in r²SCAN, unlike the real metal; the moments lower that metal by about 10 meV per Pd atom) and diamond Ge.", "Our list of phases has no other structure of this formula, so none was compared."], "values": {"formation_energy_eV_per_atom": -0.508, "energy_above_hull_meV_per_atom": 0, "cohesive_energy_eV_per_atom": 3.54, "band_gap_eV": 0.0, "states_at_fermi_level_per_eV_per_atom": 0.21, "unenhanced_sommerfeld_coefficient_mJ_per_K2_per_mol_of_atoms": 0.49, "density_g_per_cm3": 7.88, "volume_Å3_per_atom": 13.1, "magnetic_order": "none", "dimensions_of_bonding": 3, "is_polar": false, "nearest_neighbours_Å": {"Li–Pd": 2.54, "Pd–Ge": 2.55}, "neighbours": {"Li1": "8 Pd (4 at 2.54 and 4 at 2.59 Å), 2 Ge at 2.96 Å and 4 Li at 2.97 Å", "Li2": "8 Pd (6 at 2.57 and 2 at 2.60 Å) and 6 Li (2 at 2.96, 2 at 2.97 and 2 at 3.00 Å)", "Li3": "8 Pd (2 at 2.55, 4 at 2.58 and 2 at 2.59 Å), 4 Li (2 at 2.91 and 2 at 2.96 Å) and 2 Ge at 3.01 Å", "Pd1": "2 Ge at 2.56 Å, 6 Li (2 at 2.57 and 4 at 2.59 Å) and 6 Pd (1 at 2.91, 4 at 2.96 and 1 at 3.00 Å)", "Pd2": "7 Li at 2.54 to 2.60 Å, 1 Ge at 2.55 Å and 6 Pd at 2.94 to 3.02 Å", "Ge": "8 Pd (4 at 2.55 and 4 at 2.56 Å) and 6 Li (2 at 2.96 and 4 at 3.01 Å)"}, "lowest_mixture_of_other_formulas": [{"formula": "Li3Pd4Ge", "space_group": "I4/mmm", "share_of_atoms": 0.667, "formation_energy_eV_per_atom": -0.545, "structure_is_from": "Alexandria"}, {"formula": "LiPd", "space_group": "P-6m2", "share_of_atoms": 0.333, "formation_energy_eV_per_atom": -0.413, "structure_is_from": "the Materials Project"}], "energy_above_that_mixture_meV_per_atom": -8}, "structure": {"cell": {"a": 4.226, "b": 12.587, "c": 5.911}, "sites": [["Li", "2a", 0, 0, 0], ["Li", "4i", 0, 0.3347, 0], ["Li", "4j", 0, 0.3293, 0.5], ["Pd", "4l", 0, 0.5, 0.2542], ["Pd", "8n", 0, 0.1646, 0.2485], ["Ge", "2d", 0, 0, 0.5]], "relaxed_in": "r²SCAN", "before_relaxation": {"source": "a calculated one from the Open Quantum Materials Database", "space_group": "Cmmm", "cell": {"a": 4.263, "b": 12.728, "c": 5.964}, "sites": [["Li", "2a", 0, 0, 0], ["Li", "4i", 0, 0.3343, 0], ["Li", "4j", 0, 0.3294, 0.5], ["Pd", "4l", 0, 0.5, 0.254], ["Pd", "8n", 0, 0.1645, 0.2489], ["Ge", "2d", 0, 0, 0.5]]}}, "notes_on_the_results": {"notes": ["The relaxed crystal is itself among the listed phases, one from OQMD.", "No lower state came from starting with parallel spins."]}, "run_times": {"relaxation_and_ground_state": ["The learned potential PET-MAD, first guess at the structure, which DFT may not use (12 atoms): 11 s on 4 vCPUs (AMD EPYC).", "r²SCAN single point, 5 runs (12 atoms): from 15 s (192 k-points, light settings) to 33 s (560 k-points) on 4 vCPUs (Intel Xeon), summing to 1.9 min.", "r²SCAN relaxation, 2 runs (12 atoms): 18 s (560 k-points, 4 steps) and 21 s (270 k-points, 6 steps) on 16 vCPUs (Intel Xeon).", "r²SCAN single point with band energies (12 atoms, 320 k-points, bands at 244 k-points): 21 s on 16 vCPUs (Intel Xeon).", "Together these used 24 vCPU-minutes."]}}